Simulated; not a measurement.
{"formula": "CuAsF5", "space_group": "C2/c", "property": "electric field gradients and quadrupole couplings", "method": {"name": "r²SCAN+U+rVV10 (U = 3 eV on Cu)", "program": "dft", "known_error": "In our tests on 74 crystals, none a known magnet or with a U, 83 quadrupole couplings lay typically 10% from the measured ones, but small ones can be far off, and in four salts with nearly degenerate d orbitals Fe's Mössbauer splittings were mostly 1.6 to 3 times too large."}, "notes": ["The gradients are for atoms at rest. Vzz is the tensor's principal value of largest size. A coupling is the size of eQVzz/h, for the isotope's tabulated quadrupole moment Q (Stone, IAEA, INDC(NDS)-0833, 2021). A site's number counts its element's sites in the structure's order.", "The gradients are those of the magnetic state, whose order, uneven filling of the orbitals or slight distortion can give a site a gradient or an asymmetry that the structure's symmetry forbids. Where it makes a site's atoms differ, the largest is given. An NQR line leaves out the hyperfine field of that order, which would split it.", "The remaining notes are on the crystal's structure and ground state.", "In our tests on five chlorides and bromides, the gap in r²SCAN with a U was up to 1.5 eV too narrow. We have tested no fluoride, whose gap may be several eV too narrow.", "r²SCAN+U+rVV10 can choose the wrong magnetic order, or give one to a crystal that really has none."], "caution": "The crystal's structure or ground state is in some doubt; see the notes after the results.", "values": {"sites": {"Cu": {"Vzz_1e21_V_per_m2": -19.8, "asymmetry": 0.26, "Vzz_axis": "at 89° to its shortest bond (to F)", "isotope": "63Cu", "quadrupole_coupling_size_MHz": 105, "highest_NQR_line_MHz": 53.3}, "As": {"Vzz_1e21_V_per_m2": -25.9, "asymmetry": 0.15, "isotope": "75As", "quadrupole_coupling_size_MHz": 195, "highest_NQR_line_MHz": 97.9}, "F1": {"Vzz_1e21_V_per_m2": 15.1, "asymmetry": 0.28}, "F2": {"Vzz_1e21_V_per_m2": 17.3, "asymmetry": 0.06}, "F3": {"Vzz_1e21_V_per_m2": 11.8, "asymmetry": 0.6}}}, "structure": {"cell": {"a": 6.721, "b": 7.648, "c": 7.16, "beta": 100.68}, "sites": [["Cu", "4a", 0, 0, 0], ["As", "4e", 0, 0.4387, 0.25], ["F", "4e", 0, 0.9278, 0.25], ["F", "8f", 0.1186, 0.2769, 0.1364], ["F", "8f", 0.2232, 0.421, 0.475]], "relaxed_in": "r²SCAN+U+rVV10 (U = 3 eV on Cu)", "starting_structure": "a calculated one from the Alexandria database"}, "ground_state": {"method": "r²SCAN+U+rVV10", "program": "dft", "energy_above_hull_meV_per_atom": 61, "magnetic_order": "antiferromagnetic"}, "notes_on_the_results": {"notes": ["By Löwdin's projections, Cu's d orbitals hold 9.15 electrons, and dxy + dx²−y² − (dxz + dyz)/2 − dz² is −0.76, with z along the axis of Vzz. These counts move charge from anions to cations, so they compare only between sites with like neighbours, and to about 0.03 electron. A positive imbalance makes Vzz more positive, but uneven p orbitals, which aren't counted, often outweigh it.", "The remaining notes are on the crystal's structure and ground state.", "The electrons with a U may settle in several states, and this is the lowest that a search found in this cell."]}, "run_times": {"this_property": ["r²SCAN+U+rVV10 single point with electric field gradients (14 atoms, 240 k-points, spin-polarised): 45 s on 16 vCPUs (AMD EPYC).", "r²SCAN+U+rVV10 single point (14 atoms, 240 k-points, spin-polarised): 63 s on 16 vCPUs (AMD EPYC).", "Together these used 29 vCPU-minutes."]}}